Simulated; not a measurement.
{"formula": "Sc2CoGaSe", "space_group": "P4/nmm", "property": "Bader charges", "method": {"name": "r²SCAN, with Bader's analysis of the density", "program": "our DFT code", "known_error": "In our tests on over 100 crystals, our DFT code's and VASP's mean charges of an element differed by 0.01 e in the median, and by about 0.3 e at most, in perchlorates, where our DFT code's match a calculation with all the electrons."}, "notes": ["Sites are numbered by element in the order of the structure's list, and are given only where an element's atoms differ by 0.05 e or more.", "A Bader charge is not an oxidation state: in a salt it's usually smaller, and in an alloy it also counts how the atoms share the space.", "Our own script averages the atoms' charges, and gives any maximum of the density on a bond between two like atoms of a non-metal or metalloid to those atoms.", "Electrons between the atoms, as in an electride, count as an atom's unless the density has a maximum there.", "The remaining notes are on the crystal's structure and ground state.", "r²SCAN can give a metal moments that are too large, or that the real one lacks, and can choose the wrong order."], "values": {"mean_charges_e": {"Sc": 1.55, "Co": -0.64, "Ga": -0.92, "Se": -1.54}, "charges_of_unlike_sites_e": {"Sc1": 1.52, "Sc2": 1.59}, "mean_basin_volumes_Å3": {"Sc": 11.8, "Co": 14.3, "Ga": 21.9, "Se": 30.5}}, "structure": {"origin_choice": 2, "cell": {"a": 3.942, "c": 11.632}, "sites": [["Sc", "2c", 0.25, 0.25, 0.1576], ["Sc", "2c", 0.25, 0.25, 0.6289], ["Co", "2a", 0.75, 0.25, 0], ["Ga", "2c", 0.25, 0.25, 0.8772], ["Se", "2c", 0.25, 0.25, 0.3921]], "relaxed_in": "r²SCAN", "starting_structure": "a calculated one from the Alexandria database"}, "ground_state": {"method": "r²SCAN", "program": "our DFT code", "energy_above_hull_meV_per_atom": 18, "magnetic_order": "antiferromagnetic"}, "run_times": {"this_property": ["Our DFT code, r²SCAN single point with Bader charges, 2 runs (20 atoms, 324 k-points, spin-polarised): 55 to 76 s each on 16 vCPUs (AMD EPYC)."]}}